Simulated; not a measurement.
{"formula": "CaMg14Al", "space_group": "Amm2", "property": "electric field gradients and quadrupole couplings", "method": {"name": "r²SCAN", "program": "dft", "known_error": "In our tests on 74 crystals, 83 quadrupole couplings of various elements lay typically 10% from the measured ones, and within 25% four times in five, though small ones can be far off."}, "notes": ["The gradients are for atoms at rest. Vzz is the tensor's principal value of largest size. A coupling is the size of eQVzz/h, for the isotope's tabulated quadrupole moment Q (Stone, IAEA, INDC(NDS)-0833, 2021). A site's number counts its element's sites in the structure's order."], "caution": "The crystal's structure or ground state is in some doubt; see the notes after the results.", "structure": {"cell": {"a": 10.329, "b": 6.374, "c": 11.23}, "sites": [["Ca", "2a", 0, 0, 0], ["Mg", "2b", 0.5, 0, 0.005], ["Mg", "2b", 0.5, 0, 0.5027], ["Mg", "4c", 0.2376, 0, 0.3423], ["Mg", "4c", 0.2588, 0, 0.8367], ["Mg", "4d", 0, 0.2427, 0.7493], ["Mg", "4e", 0.5, 0.2457, 0.2548], ["Mg", "8f", 0.2536, 0.247, 0.59], ["Al", "2a", 0, 0, 0.5132]], "relaxed_in": "r²SCAN", "starting_structure": "a calculated one from the Alexandria database"}, "values": {"sites": {"Ca": {"Vzz_1e21_V_per_m2": 1.15, "asymmetry": 0.77, "isotope": "43Ca", "quadrupole_coupling_size_MHz": 1.13, "highest_NQR_line_MHz": 0.227}, "Mg1": {"Vzz_1e21_V_per_m2": 0.3, "asymmetry": 0.09, "isotope": "25Mg", "quadrupole_coupling_size_MHz": 1.46, "highest_NQR_line_MHz": 0.437}, "Mg2": {"Vzz_1e21_V_per_m2": 0.24, "asymmetry": 0.1, "isotope": "25Mg", "quadrupole_coupling_size_MHz": 1.13, "highest_NQR_line_MHz": 0.339}, "Mg3": {"Vzz_1e21_V_per_m2": 0.07, "asymmetry": 0.07, "isotope": "25Mg", "quadrupole_coupling_size_MHz": 0.346, "highest_NQR_line_MHz": 0.104}, "Mg4": {"Vzz_1e21_V_per_m2": -0.17, "asymmetry": 0.38, "isotope": "25Mg", "quadrupole_coupling_size_MHz": 0.798, "highest_NQR_line_MHz": 0.233}, "Mg5": {"Vzz_1e21_V_per_m2": -0.36, "asymmetry": 0.51, "isotope": "25Mg", "quadrupole_coupling_size_MHz": 1.74, "highest_NQR_line_MHz": 0.499}, "Mg6": {"Vzz_1e21_V_per_m2": 0.21, "asymmetry": 0.55, "isotope": "25Mg", "quadrupole_coupling_size_MHz": 1.01, "highest_NQR_line_MHz": 0.287}, "Mg7": {"Vzz_1e21_V_per_m2": -0.17, "asymmetry": 0.48, "isotope": "25Mg", "quadrupole_coupling_size_MHz": 0.82, "highest_NQR_line_MHz": 0.236}, "Al": {"Vzz_1e21_V_per_m2": -1.91, "asymmetry": 0.0, "Vzz_axis": "along b (towards a neighbouring Ca)", "isotope": "27Al", "quadrupole_coupling_size_MHz": 6.76, "highest_NQR_line_MHz": 2.03}}}, "ground_state": {"method": "r²SCAN", "program": "dft", "energy_above_hull_meV_per_atom": 55, "magnetic_order": "none"}, "notes_on_the_results": {"notes": ["By Löwdin's projections, Al's p orbital along the axis of Vzz holds 1.19 electrons, and the two across it 1.12 each on average. These counts move charge from anions to cations, so they compare only between sites with like neighbours, and to about 0.03 electron. In our tests an imbalance of under 0.2 electron followed the gradient poorly.", "At Ca, Mg1, Mg2, Mg3, Mg4, Mg5, Mg6 and Mg7, a coarser mesh of k-points may change the gradient by up to a quarter, or by 0.04 × 10²¹ V/m² where it is small.", "The remaining notes are on the crystal's structure and ground state.", "Learned potentials relaxed some other structures of this formula and put them higher, and DFT didn't calculate them, so one may still be lower."]}, "run_times": {"this_property": ["r²SCAN single point with electric field gradients, 2 runs (16 atoms): 12 s (256 k-points) and 19 s (480 k-points) on 16 vCPUs (AMD EPYC).", "r²SCAN single point (16 atoms, 648 k-points): 45 s on 16 vCPUs (AMD EPYC).", "Together these used 20 vCPU-minutes."]}}